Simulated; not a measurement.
{"series": "GaN with n Gd on cation sites, in a cell of 48 formula units, as a film at +3% strain", "what_changes": "the number n", "about": "These values are gathered from the members' own records, and the series may have further members that aren't given here. A pair of members is compared in the methods that have both. The methods disagree on it if two put it in opposite orders, each by more than any stated margin, and it's otherwise too close to tell if one is within that margin. Signs are counted likewise. A percentage is null where the mean size is within the margin. Agreement between methods doesn't show that they're right.", "quantities": [{"quantity": "the wurtzite phase's gap, in eV", "methods_and_checks": ["DFT, from structures that the learned potential PET-MAD proposed. Each semilocal functional has its own relaxations, and any other method is a single point on those of r²SCAN+rVV10. A film is a bulk cell, strained from its own composition's stress-free wurtzite phase. The gap counts a defect's level. The nearest checks against measurements follow. The HSE06 gap, against AlScN, AlBN, AlYN and ZnMgO films: 12% off on 13 values (mark 10%); the changes are 39% off; 7 of 8 go the right way. This missed our marks."], "members": [{"member": "n = 0 (Ga48N48)", "r²SCAN+rVV10": 1.98, "r²SCAN": 1.97, "PBEsol": 1.52, "LDA": 1.76, "HSE06": 2.85, "G₀W₀@r²SCAN": 3.12}, {"member": "n = 4 (Ga44Gd4N48)", "r²SCAN+rVV10": 1.89, "r²SCAN": 1.88, "PBEsol": 1.46, "LDA": 1.67, "HSE06": 2.73}, {"member": "n = 8 (Ga40Gd8N48)", "r²SCAN+rVV10": 1.84, "r²SCAN": 1.84, "PBEsol": 1.43, "LDA": 1.62, "HSE06": 2.65}, {"member": "n = 16 (Ga32Gd16N48)", "r²SCAN+rVV10": 1.84, "r²SCAN": 1.84, "PBEsol": 1.44, "LDA": 1.6, "HSE06": 2.6}], "agreement": {"margin": 0.03, "all methods": {"on_each_member's_sign": {"agree": 4, "disagree": 0}, "on_each_pair's_order": {"agree": 3, "disagree": 0, "too_close_to_tell": 3}}, "r²SCAN against r²SCAN+rVV10": {"on_each_member's_sign": {"agree": 4, "disagree": 0}, "on_each_pair's_order": {"agree": 5, "disagree": 0, "too_close_to_tell": 1}, "mean_difference": -0.005, "mean_absolute_difference_as_percent_of_the_mean_size": 0.3, "mean_absolute_difference_in_changes_between_members_as_percent_of_their_mean_size": 8.5}, "PBEsol against r²SCAN+rVV10": {"on_each_member's_sign": {"agree": 4, "disagree": 0}, "on_each_pair's_order": {"agree": 3, "disagree": 0, "too_close_to_tell": 3}, "mean_difference": -0.425, "mean_absolute_difference_as_percent_of_the_mean_size": 22.5, "mean_absolute_difference_in_changes_between_members_as_percent_of_their_mean_size": 42.6}, "LDA against r²SCAN+rVV10": {"on_each_member's_sign": {"agree": 4, "disagree": 0}, "on_each_pair's_order": {"agree": 5, "disagree": 0, "too_close_to_tell": 1}, "mean_difference": -0.225, "mean_absolute_difference_as_percent_of_the_mean_size": 11.9, "mean_absolute_difference_in_changes_between_members_as_percent_of_their_mean_size": 12.8}, "HSE06 against r²SCAN+rVV10": {"on_each_member's_sign": {"agree": 4, "disagree": 0}, "on_each_pair's_order": {"agree": 5, "disagree": 0, "too_close_to_tell": 1}, "mean_difference": 0.82, "mean_absolute_difference_as_percent_of_the_mean_size": 43.4, "mean_absolute_difference_in_changes_between_members_as_percent_of_their_mean_size": 76.6}}}, {"quantity": "the barrier to uniform reversal by the layered hexagonal structure, in meV per formula unit", "methods_and_checks": ["DFT, from structures that the learned potential PET-MAD proposed. Each semilocal functional has its own relaxations, and any other method is a single point on those of r²SCAN+rVV10. A film is a bulk cell, strained from its own composition's stress-free wurtzite phase. A barrier is its top over the starting state, so it leaves out the larger climb from any lower structure on the way. Barriers have no measured values. The nearest checks against measurements follow, for r²SCAN+rVV10. The steepest slope of a uniform reversal's energy against its polarisation, in stress-free cells, against alloy films' coercive fields: 4.0 times as large on 9 values (mark 50%). This missed our marks. In clamped AlScN it's 6 times. Films switch by nuclei and moving walls. That slope's relative changes, against those of coercive fields: the changes are 39% off; 12 of 14 go the right way. This met our marks."], "members": [{"member": "n = 0 (Ga48N48)", "r²SCAN+rVV10": 440.9, "r²SCAN": 444.0, "PBEsol": 421.0, "LDA": 438.9, "HSE06": 448.9, "RPA@r²SCAN": 447.3}, {"member": "n = 4 (Ga44Gd4N48)", "r²SCAN+rVV10": 380.5, "r²SCAN": 383.8, "PBEsol": 358.2, "LDA": 373.4, "HSE06": 389.9}, {"member": "n = 8 (Ga40Gd8N48)", "r²SCAN+rVV10": 337.5, "r²SCAN": 340.2, "PBEsol": 312.7, "LDA": 326.2, "HSE06": 347.0}, {"member": "n = 16 (Ga32Gd16N48)", "r²SCAN+rVV10": 249.3, "r²SCAN": 249.8, "PBEsol": 226.9, "LDA": 237.5, "HSE06": 257.3}], "agreement": {"margin": 2.0, "all methods": {"on_each_member's_sign": {"agree": 4, "disagree": 0}, "on_each_pair's_order": {"agree": 6, "disagree": 0}}, "r²SCAN against r²SCAN+rVV10": {"on_each_member's_sign": {"agree": 4, "disagree": 0}, "on_each_pair's_order": {"agree": 6, "disagree": 0}, "mean_difference": 2.4, "mean_absolute_difference_as_percent_of_the_mean_size": 0.7, "mean_absolute_difference_in_changes_between_members_as_percent_of_their_mean_size": 1.4}, "PBEsol against r²SCAN+rVV10": {"on_each_member's_sign": {"agree": 4, "disagree": 0}, "on_each_pair's_order": {"agree": 6, "disagree": 0}, "mean_difference": -22.4, "mean_absolute_difference_as_percent_of_the_mean_size": 6.3, "mean_absolute_difference_in_changes_between_members_as_percent_of_their_mean_size": 2.4}, "LDA against r²SCAN+rVV10": {"on_each_member's_sign": {"agree": 4, "disagree": 0}, "on_each_pair's_order": {"agree": 6, "disagree": 0}, "mean_difference": -8.05, "mean_absolute_difference_as_percent_of_the_mean_size": 2.3, "mean_absolute_difference_in_changes_between_members_as_percent_of_their_mean_size": 5.4}, "HSE06 against r²SCAN+rVV10": {"on_each_member's_sign": {"agree": 4, "disagree": 0}, "on_each_pair's_order": {"agree": 6, "disagree": 0}, "mean_difference": 8.72, "mean_absolute_difference_as_percent_of_the_mean_size": 2.5, "mean_absolute_difference_in_changes_between_members_as_percent_of_their_mean_size": 1.0}}}, {"quantity": "the barrier on the lowest free path found, in meV per formula unit", "methods_and_checks": ["DFT, from structures that the learned potential PET-MAD proposed. Each semilocal functional has its own relaxations, and any other method is a single point on those of r²SCAN+rVV10. A film is a bulk cell, strained from its own composition's stress-free wurtzite phase. A barrier is its top over the starting state, so it leaves out the larger climb from any lower structure on the way. On a free path the rows of atoms needn't reverse in step, so its barrier depends on the cell's size. The main method is r²SCAN+rVV10. The other methods have only the saddle that is highest in the main one. Barriers have no measured values. The nearest checks against measurements follow, for r²SCAN+rVV10. The steepest slope of a uniform reversal's energy against its polarisation, in stress-free cells, against alloy films' coercive fields: 4.0 times as large on 9 values (mark 50%). This missed our marks. In clamped AlScN it's 6 times. Films switch by nuclei and moving walls. That slope's relative changes, against those of coercive fields: the changes are 39% off; 12 of 14 go the right way. This met our marks."], "members": [{"member": "n = 0 (Ga48N48)", "r²SCAN+rVV10": 108.0, "r²SCAN": 103.0, "PBEsol": 101.2, "LDA": 107.8, "HSE06": 101.6}, {"member": "n = 4 (Ga44Gd4N48)", "r²SCAN+rVV10": 86.5, "r²SCAN": 82.2, "PBEsol": 81.2, "LDA": 86.4, "HSE06": 80.8}, {"member": "n = 8 (Ga40Gd8N48)", "r²SCAN+rVV10": 75.6, "r²SCAN": 71.9, "PBEsol": 71.3, "LDA": 75.8, "HSE06": 71.1}, {"member": "n = 16 (Ga32Gd16N48)", "r²SCAN+rVV10": 48.0, "r²SCAN": 44.3, "PBEsol": 45.4, "LDA": 48.9, "HSE06": 41.8}], "agreement": {"margin": 2.0, "all methods": {"on_each_member's_sign": {"agree": 4, "disagree": 0}, "on_each_pair's_order": {"agree": 6, "disagree": 0}}, "r²SCAN against r²SCAN+rVV10": {"on_each_member's_sign": {"agree": 4, "disagree": 0}, "on_each_pair's_order": {"agree": 6, "disagree": 0}, "mean_difference": -4.17, "mean_absolute_difference_as_percent_of_the_mean_size": 5.2, "mean_absolute_difference_in_changes_between_members_as_percent_of_their_mean_size": 2.4}, "PBEsol against r²SCAN+rVV10": {"on_each_member's_sign": {"agree": 4, "disagree": 0}, "on_each_pair's_order": {"agree": 6, "disagree": 0}, "mean_difference": -4.75, "mean_absolute_difference_as_percent_of_the_mean_size": 6.0, "mean_absolute_difference_in_changes_between_members_as_percent_of_their_mean_size": 7.1}, "LDA against r²SCAN+rVV10": {"on_each_member's_sign": {"agree": 4, "disagree": 0}, "on_each_pair's_order": {"agree": 6, "disagree": 0}, "mean_difference": 0.2, "mean_absolute_difference_as_percent_of_the_mean_size": 0.4, "mean_absolute_difference_in_changes_between_members_as_percent_of_their_mean_size": 1.9}, "HSE06 against r²SCAN+rVV10": {"on_each_member's_sign": {"agree": 4, "disagree": 0}, "on_each_pair's_order": {"agree": 6, "disagree": 0}, "mean_difference": -5.7, "mean_absolute_difference_as_percent_of_the_mean_size": 7.2, "mean_absolute_difference_in_changes_between_members_as_percent_of_their_mean_size": 3.2}}}, {"quantity": "the polarisation that reverses by the layered hexagonal structure, in μC/cm²", "methods_and_checks": ["DFT, from structures that the learned potential PET-MAD proposed. Each semilocal functional has its own relaxations, and any other method is a single point on those of r²SCAN+rVV10. A film is a bulk cell, strained from its own composition's stress-free wurtzite phase. The nearest checks against measurements follow, for r²SCAN+rVV10. The polarisation, against the remanent one of AlScN, AlBN, AlYN, AlGdN, GaScN and ZnMgO films: 7% off on 15 values (mark 10%); the changes are 37% off; 6 of 6 go the right way. This met our marks."], "members": [{"member": "n = 0 (Ga48N48)", "r²SCAN+rVV10": 123.4, "r²SCAN": 122.9, "PBEsol": 123.0, "LDA": 125.5}, {"member": "n = 4 (Ga44Gd4N48)", "r²SCAN+rVV10": 115.5, "r²SCAN": 115.3, "PBEsol": 115.2, "LDA": 117.3}, {"member": "n = 8 (Ga40Gd8N48)", "r²SCAN+rVV10": 108.0, "r²SCAN": 108.0, "PBEsol": 107.7, "LDA": 109.4}, {"member": "n = 16 (Ga32Gd16N48)", "r²SCAN+rVV10": 93.0, "r²SCAN": 93.3, "PBEsol": 92.5, "LDA": 93.9}], "agreement": {"margin": 0.3, "all methods": {"on_each_member's_sign": {"agree": 4, "disagree": 0}, "on_each_pair's_order": {"agree": 6, "disagree": 0}}, "r²SCAN against r²SCAN+rVV10": {"on_each_member's_sign": {"agree": 4, "disagree": 0}, "on_each_pair's_order": {"agree": 6, "disagree": 0}, "mean_difference": -0.1, "mean_absolute_difference_as_percent_of_the_mean_size": 0.2, "mean_absolute_difference_in_changes_between_members_as_percent_of_their_mean_size": 2.6}, "PBEsol against r²SCAN+rVV10": {"on_each_member's_sign": {"agree": 4, "disagree": 0}, "on_each_pair's_order": {"agree": 6, "disagree": 0}, "mean_difference": -0.375, "mean_absolute_difference_as_percent_of_the_mean_size": 0.3, "mean_absolute_difference_in_changes_between_members_as_percent_of_their_mean_size": 0.7}, "LDA against r²SCAN+rVV10": {"on_each_member's_sign": {"agree": 4, "disagree": 0}, "on_each_pair's_order": {"agree": 6, "disagree": 0}, "mean_difference": 1.55, "mean_absolute_difference_as_percent_of_the_mean_size": 1.4, "mean_absolute_difference_in_changes_between_members_as_percent_of_their_mean_size": 4.1}}}]}